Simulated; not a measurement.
{"formula": "Ni6GaSe2", "space_group": "I4mm", "property": "relaxed structure and formation energy", "method": {"name": "r²SCAN", "program": "dft", "known_error": "On magnetic metals in our tests, it missed measured formation enthalpies by 0.08 eV per atom and volumes by 2% on average. Its competing phases and elements may have used any of our builds. Put on one zero, their energies agreed within 0.13 meV per atom in nine of ten, but about one magnetic run in fifty ended in another state."}, "notes": ["A learned potential took the relaxation's first steps, and DFT finished it. No distortion of lower symmetry was looked for, except any that an order of spins or orbitals brings, so the crystal may be unstable against one.", "The hull is built from a list of measured and predicted phases of these elements, in the same method. Most of those were relaxed by a learned potential and then loosely by DFT, which in a few left the potential's cell as it was.", "In our tests the cohesive energies of 22 transition metals missed by 0.4 eV per atom on average, and a compound carries its elements' errors in proportion.", "The states at the Fermi level are averaged over about 0.1 eV.", "A label such as Ni1 counts that element's sites, in the structure's order.", "The formation energy is relative to ferromagnetic fcc Ni, α-Ga and trigonal Se.", "Our list of phases has no other structure of this formula, so none was compared."], "caution": "Some of these results are doubtful; see the notes after them.", "structure": {"cell": {"a": 3.575, "c": 18.427}, "sites": [["Ni", "2a", 0, 0, 0], ["Ni", "2a", 0, 0, 0.2978], ["Ni", "4b", 0, 0.5, 0.0952], ["Ni", "4b", 0, 0.5, 0.404], ["Ga", "2a", 0, 0, 0.4993], ["Se", "2a", 0, 0, 0.1738], ["Se", "2a", 0, 0, 0.8167]], "relaxed_in": "r²SCAN", "before_relaxation": {"source": "a calculated one, made by putting other elements into a structure from the Materials Project or the Crystallography Open Database and relaxing it with the learned potential PET-OMat", "space_group": "I4mm", "cell": {"a": 3.613, "c": 18.43}, "sites": [["Ni", "2a", 0, 0, 0], ["Ni", "2a", 0, 0, 0.301], ["Ni", "4b", 0, 0.5, 0.0965], ["Ni", "4b", 0, 0.5, 0.404], ["Ga", "2a", 0, 0, 0.5001], ["Se", "2a", 0, 0, 0.1758], ["Se", "2a", 0, 0, 0.8152]]}}, "values": {"formation_energy_eV_per_atom": -0.269, "energy_above_hull_meV_per_atom": 51, "cohesive_energy_eV_per_atom": 4.25, "band_gap_eV": 0.0, "states_at_fermi_level_per_eV_per_atom": 0.53, "unenhanced_sommerfeld_coefficient_mJ_per_K2_per_mol_of_atoms": 1.25, "density_g_per_cm3": 8.18, "volume_Å3_per_atom": 13.08, "magnetic_order": "ferrimagnetic", "kind_of_order_is_decided_in_this_method": false, "net_moment_μB_per_formula_unit": 0.27, "dimensions_of_bonding": 3, "is_polar": true, "nearest_neighbours_Å": {"Ni–Se": 2.28, "Ni–Ni": 2.5, "Ni–Ga": 2.51}, "neighbours": {"Ni1": "8 Ni (4 at 2.50 and 4 at 2.51 Å) and 4 Ga at 2.53 Å [cuboctahedron]", "Ni2": "5 Se (1 at 2.28 and 4 at 2.55 Å) and 4 Ni at 2.65 Å", "Ni3": "2 Se at 2.30 Å, 6 Ni (2 at 2.50 and 4 at 2.53 Å) and 2 Ga at 2.51 Å", "Ni4": "2 Se at 2.40 Å, 2 Ga at 2.51 Å and 8 Ni (2 at 2.51, 4 at 2.53 and 2 at 2.65 Å)", "Ga": "12 Ni (8 at 2.51 and 4 at 2.53 Å) [cuboctahedron]", "Se1": "5 Ni (1 at 2.28 and 4 at 2.30 Å)", "Se2": "8 Ni (4 at 2.40 and 4 at 2.55 Å)"}, "shortest_distances_of_other_pairs_Å": {"Ga–Ga": 3.57}, "lowest_mixture_of_other_formulas": [{"formula": "Ni5GaSe2", "space_group": "I4/mmm", "share_of_atoms": 0.889, "formation_energy_eV_per_atom": -0.36, "structure_is_by_analogy": true}, {"formula": "Ni", "share_of_atoms": 0.111}], "energy_above_that_mixture_meV_per_atom": 51}, "notes_on_the_results": {"notes": ["Through its 5 Se, Ni2 shares edges with 8 Ni, and corners with 16 Ni (Ni–Se–Ni 128 to 164°). Through its 2 Se, Ni3 shares corners with 8 Ni (Ni–Se–Ni 67 to 129°). Through its 2 Se, Ni4 shares edges with 2 Ni, and corners with 10 Ni (Ni–Se–Ni 63 to 128°). That count leaves out Ga.", "The magnetic order is undecided, since the lowest states are too close to rank with confidence. DFT often gives a metal weak moments that the real one lacks, so this one's may not be real."]}, "run_times": {"relaxation_and_ground_state": ["r²SCAN single point, 6 runs (9 atoms): from 17 s (512 k-points, light settings) to 72 s (512 k-points, spin-polarised, light settings) on 4 vCPUs (AMD EPYC), summing to 4.3 min.", "r²SCAN single point, 9 runs (spin-polarised): from 25 s (18 atoms, 256 k-points, light settings) to 3.7 min (36 atoms, 144 k-points, light settings) on 16 vCPUs (AMD EPYC), summing to 14 min.", "r²SCAN relaxation (9 atoms, 324 k-points, spin-polarised, 6 steps): 18 s on 16 vCPUs (AMD EPYC).", "r²SCAN single point with band energies (18 atoms, 400 k-points, bands at 254 k-points, spin-polarised): 3.3 min on 16 vCPUs (AMD EPYC).", "Together these used 4.9 vCPU-hours."]}}